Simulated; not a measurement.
{"material": "Ir on AlP(001)", "family": "semiconductors under one contact", "design": {"semiconductor": "AlP", "face": "(001)", "contact": "Ir"}, "name": "Ir on AlP(001)", "semiconductor": "AlP", "semiconductor_face": "(001)", "contact": "Ir", "contact_structure": "fcc", "contact_space_group": "Fm-3m", "spin": "none, so any magnetic order is left out", "terminating_element": null, "segregated_element": null, "method": "Periodic cells of alternating semiconductor and contact, each with two interfaces and its own orientation of the contact, which takes the strain. The learned potential PET-MAD chose each cell's endings and arrangement. Our DFT code then relaxed all but the semiconductor's middle in r²SCAN (PAW, 480 eV). A barrier joins r²SCAN's Fermi level to the bulk's HSE06 band edges through the electrostatic potential in that middle, with spin–orbit coupling in the valence edge. It and the interface energy are means of the cell's two interfaces. The interface energy is against the bulk semiconductor and the strained contact, whose strain energy is the learned potential's, at the chemical potentials given, which are in the middle of any range that is left free, and against the pure element for any added atoms. That with no reservoir has each cell at the potentials that favour it least, of those that the two crystals allow. A relaxation has settled once its forces are under 0.12 eV/Å and the next step promises under 0.03 eV, or once they are under 0.35 eV/Å and two steps have gained under 0.03 eV.", "check_against_measurements": {"summary": "The calculated electron barriers were compared with 84 published values, for cleanly laid metals and a few silicides on 16 semiconductors, and their difference between two semiconductors under one contact was 0.42 eV off (root mean square), or 0.38 eV without two partly finished cases. Diamond, SiC, GaN and ZnO were then set aside, as their barriers had been 0.6 to 1.2 eV off in separate checks of changing the contact, and on the other eleven it was 0.30 eV off, against 0.58 eV for predicting none, with barriers that were 0.16 eV too low on average, and nearly 0.4 eV on ZnS, ZnTe and CdTe. The difference between two contacts on one III–V crystal was worse than predicting none, and so was that between two nitrides or other such compounds on Si or Ge. On Ge, counting a later comparison, six of the seven contacts that were calculated under 0.35 eV measure 0.49 to 0.60. The ordered alloys, InAs, GaSb, AlSb, AlP, BP, BAs, BeTe, CdSe, the polar faces of CdS, compound contacts on any of these but Si and Ge, hole barriers, interface energies and the effect of changing the face are unchecked.", "properties": {"electron barrier": {"bar": "missed, with an error in a change of 0.42 eV, against a bar of 0.40 and 1.50 for predicting no change, once two partly finished cases are counted", "least_change_taken_as_resolved": "0.45 eV"}}, "failed": {"a barrier's change between two contacts on one III–V crystal": "an error in a change of 0.22 eV, against a bar of 0.40 and 0.17 for predicting no change", "a barrier's change between two nitrides or other such compounds on Si or Ge": "an error in a change of 0.36 eV, against a bar of 0.40 and 0.26 for predicting no change"}}, "notes": ["every interface is clean and at 0 K; the search lets the outer 3 to 4 Å of each crystal mix, which for a reactive metal can take up most or all of the contact, as that may be only 11 Å thick", "the search is short and can miss the lowest arrangement, and the barriers have no image lowering or band bending", "the k-mesh is shifted to leave out the zone's centre, so states at a band's very edge aren't sampled; a negative barrier means that the Fermi level lies in the band, and its size is rough", "VASP supplied the band edges' small steps from the k-mesh to the true extrema, and the spin–orbit shift"], "caution": "Some of these results are doubtful; see the notes after them.", "electron_barrier_eV": 0.61, "hole_barrier_eV": 1.65, "hse06_band_gap_eV": 2.26, "interface_energy_J_per_m2": 0.68, "interface_energy_with_no_reservoir_J_per_m2": 0.96, "values_are": "means over the cells", "cells_without_a_result": 0, "barrier_standard_error_eV": 0.33, "barrier_standard_error_is": "from these cells' scatter", "chemical_potentials_against_the_elements_eV": {"Al": -0.75, "P": -0.75, "Ir": 0.0}, "cells": [{"contact_face": "(100)", "contact_strains_percent": [0.6, 0.6], "area_angstrom2": 59.9, "formula": "Al32Ir56P36", "electron_barrier_eV": 0.27, "hole_barrier_eV": 1.99, "interface_energy_J_per_m2": 0.65, "k_mesh": [4, 4, 1], "largest_force_eV_per_angstrom": 0.08, "relaxation_settled": true, "thickest_mixed_layer_angstrom": 0.0, "contact_atoms": 56, "contact_atoms_over_3.6_angstrom_from_the_semiconductors": 32, "structure_from_the_learned_potential": {"lattice_angstrom": [[7.738, 0.0, 0.0], [0.0, 7.738, 0.0], [1.939, -1.931, 36.166]], "species": ["Ir", "Ir", "Ir", "Ir", "Ir", "Ir", "Ir", "Ir", "Ir", "Ir", "Ir", "Ir", "Ir", "Ir", "Ir", "Ir", "P", "P", "P", "P", "Al", "Al", "Al", "Al", "P", "P", "P", "P", "Al", "Al", "Al", "Al", "P", "P", "P", "P", "Al", "Al", "Al", "Al", "P", "P", "P", "P", "Al", "Al", "Al", "Al", "P", "P", "P", "P", "Al", "Al", "Al", "Al", "P", "P", "P", "P", "Al", "Al", "Al", "Al", "P", "P", "P", "P", "Al", "Al", "Al", "Al", "P", "P", "P", "P", "Al", "Al", "Al", "Al", "P", "P", "P", "P", "Ir", "Ir", "Ir", "Ir", "Ir", "Ir", "Ir", "Ir", "Ir", "Ir", "Ir", "Ir", "Ir", "Ir", "Ir", "Ir", "Ir", "Ir", "Ir", "Ir", "Ir", "Ir", "Ir", "Ir", "Ir", "Ir", "Ir", "Ir", "Ir", "Ir", "Ir", "Ir", "Ir", "Ir", "Ir", "Ir", "Ir", "Ir", "Ir", "Ir"], "cartesian_positions_angstrom": [[3.867, 1.932, -13.584], [3.866, 5.801, -13.584], [-0.002, 5.801, -13.584], [-0.004, 1.932, -13.584], [1.931, 3.866, -13.546], [5.8, 7.736, -13.546], [1.931, 7.736, -13.546], [5.8, 3.866, -13.546], [-0.0, 7.738, -11.626], [3.869, 7.738, -11.626], [-0.0, 3.868, -11.626], [3.869, 3.868, -11.626], [1.934, 1.934, -11.554], [5.804, 5.803, -11.554], [1.934, 5.803, -11.549], [5.804, 1.934, -11.548], [-0.001, 5.803, -10.278], [0.002, 1.934, -10.278], [3.868, 1.934, -10.278], [3.871, 5.803, -10.278], [5.806, 1.936, -8.864], [1.938, 5.806, -8.864], [1.937, 1.936, -8.862], [5.806, 5.806, -8.862], [5.802, 0.003, -7.523], [5.802, 3.871, -7.523], [1.936, 7.74, -7.523], [1.936, 3.872, -7.523], [3.869, 3.87, -6.144], [3.869, 0.001, -6.144], [0.0, 3.87, -6.146], [0.0, 0.001, -6.146], [3.869, 5.804, -4.788], [3.869, 1.935, -4.788], [0.0, 5.804, -4.788], [0.0, 1.935, -4.788], [5.804, 1.935, -3.42], [5.804, 5.804, -3.42], [1.935, 1.935, -3.42], [1.935, 5.804, -3.42], [5.804, 3.869, -2.052], [5.804, 0.0, -2.052], [1.935, 3.869, -2.052], [1.935, 0.0, -2.052], [0.0, 0.0, -0.684], [0.0, 3.869, -0.684], [3.869, 0.0, -0.684], [3.869, 3.869, -0.684], [0.0, 1.935, 0.684], [0.0, 5.804, 0.684], [3.869, 1.935, 0.684], [3.869, 5.804, 0.684], [1.935, 5.804, 2.052], [1.935, 1.935, 2.052], [5.804, 5.804, 2.052], [5.804, 1.935, 2.052], [1.935, 0.0, 3.42], [1.935, 3.869, 3.42], [5.804, 0.0, 3.42], [5.804, 3.869, 3.42], [3.869, 3.869, 4.788], [3.869, 0.0, 4.788], [7.738, 3.869, 4.788], [7.738, 0.0, 4.788], [3.869, 5.804, 6.168], [3.869, 1.934, 6.167], [7.738, 5.804, 6.168], [7.738, 1.934, 6.168], [1.934, 5.803, 7.525], [1.934, 1.934, 7.525], [5.803, 5.802, 7.525], [5.804, 1.934, 7.525], [5.804, 7.737, 8.903], [1.935, 3.868, 8.903], [1.935, 7.737, 8.902], [5.804, 3.868, 8.904], [3.869, 7.738, 10.243], [0.0, 3.868, 10.244], [7.739, 7.738, 10.243], [3.869, 3.868, 10.244], [-0.0, 5.802, 11.659], [3.869, 5.802, 11.659], [-0.0, 1.933, 11.659], [3.869, 1.933, 11.659], [3.871, 3.868, 12.936], [0.002, 3.868, 12.936], [3.871, 7.737, 12.936], [0.002, 7.737, 12.936], [5.804, 5.804, 13.011], [5.804, 1.935, 13.011], [1.934, 5.804, 13.011], [1.934, 1.935, 13.011], [5.804, 3.868, 14.932], [5.804, 7.737, 14.932], [1.934, 3.868, 14.932], [1.934, 7.737, 14.932], [3.87, 5.803, 14.97], [0.0, 1.934, 14.97], [3.87, 1.934, 14.97], [0.0, 5.803, 14.97], [5.804, 5.804, 16.852], [3.87, 3.869, 16.842], [5.804, 1.934, 16.852], [3.87, -0.0, 16.842], [1.935, 5.804, 16.852], [0.0, 3.869, 16.842], [1.935, 1.934, 16.852], [0.0, -0.0, 16.842], [3.87, 5.805, 18.779], [1.935, 3.87, 18.773], [3.87, 1.935, 18.779], [1.935, 0.001, 18.773], [0.0, 5.805, 18.779], [5.804, 3.87, 18.773], [0.0, 1.936, 18.779], [5.804, 0.001, 18.773], [1.935, 5.805, 20.7], [0.001, 3.87, 20.71], [1.935, 1.936, 20.7], [0.001, 0.0, 20.71], [5.804, 5.805, 20.7], [3.87, 3.87, 20.71], [5.804, 1.936, 20.7], [3.87, 0.0, 20.71]]}, "structure_relaxed_in_r2scan": {"lattice_angstrom": [[7.738, 0.0, 0.0], [0.0, 7.738, 0.0], [1.936, -1.934, 36.087]], "species": ["Ir", "Ir", "Ir", "Ir", "Ir", "Ir", "Ir", "Ir", "Ir", "Ir", "Ir", "Ir", "Ir", "Ir", "Ir", "Ir", "P", "P", "P", "P", "Al", "Al", "Al", "Al", "P", "P", "P", "P", "Al", "Al", "Al", "Al", "P", "P", "P", "P", "Al", "Al", "Al", "Al", "P", "P", "P", "P", "Al", "Al", "Al", "Al", "P", "P", "P", "P", "Al", "Al", "Al", "Al", "P", "P", "P", "P", "Al", "Al", "Al", "Al", "P", "P", "P", "P", "Al", "Al", "Al", "Al", "P", "P", "P", "P", "Al", "Al", "Al", "Al", "P", "P", "P", "P", "Ir", "Ir", "Ir", "Ir", "Ir", "Ir", "Ir", "Ir", "Ir", "Ir", "Ir", "Ir", "Ir", "Ir", "Ir", "Ir", "Ir", "Ir", "Ir", "Ir", "Ir", "Ir", "Ir", "Ir", "Ir", "Ir", "Ir", "Ir", "Ir", "Ir", "Ir", "Ir", "Ir", "Ir", "Ir", "Ir", "Ir", "Ir", "Ir", "Ir"], "cartesian_positions_angstrom": [[3.869, 1.934, -13.564], [3.868, 5.803, -13.564], [-0.001, 5.803, -13.564], [-0.001, 1.934, -13.564], [1.934, 3.868, -13.54], [5.803, 7.738, -13.54], [1.934, 7.738, -13.54], [5.803, 3.868, -13.54], [-0.0, 7.738, -11.624], [3.869, 7.738, -11.624], [-0.0, 3.868, -11.624], [3.869, 3.868, -11.624], [1.934, 1.934, -11.526], [5.803, 5.803, -11.526], [1.934, 5.803, -11.526], [5.803, 1.934, -11.526], [-0.0, 5.803, -10.279], [-0.0, 1.934, -10.279], [3.869, 1.934, -10.279], [3.869, 5.803, -10.279], [5.804, 1.935, -8.873], [1.934, 5.804, -8.873], [1.934, 1.935, -8.873], [5.804, 5.804, -8.873], [5.804, 0.0, -7.534], [5.804, 3.869, -7.534], [1.935, 7.739, -7.534], [1.935, 3.869, -7.534], [3.869, 3.869, -6.164], [3.869, -0.0, -6.163], [-0.0, 3.869, -6.164], [-0.0, -0.0, -6.164], [3.869, 5.804, -4.788], [3.869, 1.935, -4.788], [0.0, 5.804, -4.788], [0.0, 1.935, -4.788], [5.804, 1.935, -3.42], [5.804, 5.804, -3.42], [1.935, 1.935, -3.42], [1.935, 5.804, -3.42], [5.804, 3.869, -2.052], [5.804, 0.0, -2.052], [1.935, 3.869, -2.052], [1.935, 0.0, -2.052], [0.0, 0.0, -0.684], [0.0, 3.869, -0.684], [3.869, 0.0, -0.684], [3.869, 3.869, -0.684], [0.0, 1.935, 0.684], [0.0, 5.804, 0.684], [3.869, 1.935, 0.684], [3.869, 5.804, 0.684], [1.935, 5.804, 2.052], [1.935, 1.935, 2.052], [5.804, 5.804, 2.052], [5.804, 1.935, 2.052], [1.935, 0.0, 3.42], [1.935, 3.869, 3.42], [5.804, 0.0, 3.42], [5.804, 3.869, 3.42], [3.869, 3.869, 4.788], [3.869, 0.0, 4.788], [7.738, 3.869, 4.788], [7.738, 0.0, 4.788], [3.869, 5.804, 6.166], [3.869, 1.935, 6.166], [7.739, 5.804, 6.166], [7.739, 1.935, 6.166], [1.935, 5.804, 7.543], [1.935, 1.934, 7.543], [5.804, 5.804, 7.542], [5.804, 1.934, 7.542], [5.804, 7.738, 8.916], [1.935, 3.869, 8.917], [1.935, 7.738, 8.917], [5.804, 3.869, 8.916], [3.87, 7.738, 10.257], [0.0, 3.869, 10.257], [7.739, 7.738, 10.257], [3.87, 3.869, 10.257], [0.001, 5.804, 11.666], [3.87, 5.804, 11.666], [0.001, 1.935, 11.666], [3.87, 1.935, 11.666], [3.87, 3.869, 12.913], [0.001, 3.869, 12.913], [3.87, 7.738, 12.913], [0.001, 7.738, 12.913], [5.805, 5.804, 13.012], [5.805, 1.935, 13.012], [1.936, 5.804, 13.012], [1.936, 1.935, 13.012], [5.805, 3.869, 14.928], [5.805, 7.739, 14.928], [1.936, 3.869, 14.928], [1.936, 7.739, 14.928], [3.87, 5.804, 14.952], [0.001, 1.935, 14.952], [3.87, 1.935, 14.952], [0.001, 5.804, 14.952], [5.805, 5.804, 16.805], [3.87, 3.869, 16.804], [5.805, 1.935, 16.805], [3.87, 0.0, 16.804], [1.936, 5.804, 16.805], [0.001, 3.869, 16.804], [1.936, 1.935, 16.805], [0.001, 0.0, 16.804], [3.87, 5.804, 18.733], [1.936, 3.869, 18.742], [3.87, 1.935, 18.733], [1.936, 0.0, 18.742], [0.001, 5.804, 18.733], [5.805, 3.869, 18.742], [0.001, 1.935, 18.733], [5.805, 0.0, 18.742], [1.936, 5.804, 20.67], [0.001, 3.869, 20.67], [1.936, 1.935, 20.67], [0.001, 0.0, 20.67], [5.805, 5.804, 20.67], [3.87, 3.869, 20.67], [5.805, 1.935, 20.67], [3.87, 0.0, 20.67]]}}, {"contact_face": "(100)", "contact_strains_percent": [0.6, 0.6], "area_angstrom2": 74.9, "formula": "Al43Ir71P41", "electron_barrier_eV": 0.94, "hole_barrier_eV": 1.32, "interface_energy_J_per_m2": 0.71, "rough_electron_barriers_at_the_semiconductors_upper_and_lower_faces_from_the_field_in_its_middle_eV": [1.05, 0.83], "depth_of_the_deepest_atom_whose_bonding_differs_from_the_bulks_angstrom": 4.3, "k_mesh": [4, 4, 1], "largest_force_eV_per_angstrom": 0.068, "relaxation_settled": true, "thickest_mixed_layer_angstrom": 0.6, "contact_atoms": 71, "contact_atoms_over_3.6_angstrom_from_the_semiconductors": 43, "structure_from_the_learned_potential": {"lattice_angstrom": [[3.869, 7.738, 0.0], [-7.738, 3.869, 0.0], [0.981, -1.324, 35.762]], "species": ["Ir", "Ir", "Ir", "Ir", "Ir", "Ir", "Ir", "Ir", "Ir", "Ir", "Ir", "Ir", "Ir", "Ir", "Ir", "Ir", "Ir", "Ir", "Ir", "Ir", "P", "P", "P", "Al", "Al", "Al", "Al", "Ir", "Al", "Al", "P", "P", "P", "P", "P", "Al", "Al", "Al", "Al", "Al", "P", "P", "P", "P", "P", "Al", "Al", "Al", "Al", "Al", "P", "P", "P", "P", "P", "Al", "Al", "Al", "Al", "Al", "P", "P", "P", "P", "P", "Al", "Al", "Al", "Al", "Al", "P", "P", "P", "P", "P", "Al", "Al", "Al", "Al", "Al", "P", "P", "P", "P", "P", "Al", "Al", "Al", "Al", "Al", "P", "P", "P", "P", "P", "Al", "Al", "Al", "Al", "Al", "Al", "Al", "P", "P", "P", "Ir", "Ir", "Ir", "Ir", "Ir", "Ir", "Ir", "Ir", "Ir", "Ir", "Ir", "Ir", "Ir", "Ir", "Ir", "Ir", "Ir", "Ir", "Ir", "Ir", "Ir", "Ir", "Ir", "Ir", "Ir", "Ir", "Ir", "Ir", "Ir", "Ir", "Ir", "Ir", "Ir", "Ir", "Ir", "Ir", "Ir", "Ir", "Ir", "Ir", "Ir", "Ir", "Ir", "Ir", "Ir", "Ir", "Ir", "Ir", "Ir", "Ir"], "cartesian_positions_angstrom": [[-0.192, 4.251, -13.469], [2.974, 6.587, -13.466], [-0.529, 1.515, -13.45], [-3.284, 1.94, -13.435], [0.192, 6.97, -13.444], [-5.158, 7.728, -13.404], [-2.518, 7.345, -13.388], [-5.57, 4.991, -13.367], [-2.908, 4.663, -13.367], [-2.125, 10.056, -13.342], [1.392, 5.456, -11.652], [0.969, 2.681, -11.516], [1.765, 8.076, -11.513], [-0.981, 8.478, -11.479], [-1.721, 3.076, -11.473], [-1.322, 5.81, -11.439], [-3.661, 8.898, -11.406], [-4.064, 6.171, -11.349], [-4.445, 3.481, -11.227], [-7.119, 3.774, -11.188], [0.055, 4.437, -10.111], [-3.337, 1.779, -10.133], [-0.551, 1.519, -10.141], [-2.501, 7.341, -9.781], [-2.715, 4.579, -9.753], [2.617, 6.488, -9.683], [-5.598, 5.18, -9.609], [-5.446, 7.82, -9.564], [-2.077, 10.025, -9.471], [-1.933, 1.827, -8.235], [-1.95, 7.966, -7.63], [-5.804, 3.91, -7.607], [-2.019, 4.02, -7.506], [1.995, 7.408, -7.468], [-5.723, 7.714, -7.406], [-0.038, 7.699, -6.233], [-3.945, 3.879, -6.147], [-3.758, 7.751, -6.149], [0.053, -0.018, -6.157], [-0.002, 3.898, -6.172], [0.0, 9.673, -4.788], [-3.869, 5.804, -4.788], [-3.869, 9.673, -4.788], [0.0, 1.935, -4.788], [0.0, 5.804, -4.788], [1.935, 5.804, -3.42], [-1.935, 1.935, -3.42], [-1.935, 5.804, -3.42], [-1.935, 9.673, -3.42], [-5.804, 5.804, -3.42], [1.935, 7.738, -2.052], [-1.935, 3.869, -2.052], [-1.935, 7.738, -2.052], [-5.804, 3.869, -2.052], [1.935, 3.869, -2.052], [-3.869, 7.738, -0.684], [0.0, 0.0, -0.684], [0.0, 3.869, -0.684], [0.0, 7.738, -0.684], [-3.869, 3.869, -0.684], [-3.869, 9.673, 0.684], [0.0, 1.935, 0.684], [0.0, 5.804, 0.684], [-3.869, 1.935, 0.684], [-3.869, 5.804, 0.684], [-1.935, 5.804, 2.052], [-1.935, 9.673, 2.052], [-5.804, 5.804, 2.052], [1.935, 5.804, 2.052], [-1.935, 1.935, 2.052], [-1.935, 7.738, 3.42], [-5.804, 3.869, 3.42], [1.935, 3.869, 3.42], [1.935, 7.738, 3.42], [-1.935, 3.869, 3.42], [0.0, 3.869, 4.788], [0.0, 7.738, 4.788], [-3.869, 3.869, 4.788], [-3.869, 7.738, 4.788], [0.0, 0.0, 4.788], [-0.001, 5.811, 6.156], [-3.845, 1.942, 6.141], [-3.826, 5.812, 6.19], [-3.91, 9.662, 6.204], [-0.02, 1.922, 6.12], [-5.826, 5.728, 7.463], [-1.91, 9.731, 7.49], [-1.92, 1.946, 7.559], [-1.868, 5.761, 7.595], [1.861, 5.849, 7.608], [1.631, 3.762, 8.803], [-1.71, 7.811, 8.846], [-2.069, 3.849, 8.893], [2.153, 7.793, 8.922], [-5.816, 3.867, 8.943], [-3.92, 7.69, 9.51], [-7.381, 4.049, 10.784], [-4.552, 3.718, 10.92], [0.888, 3.074, 11.001], [1.533, 8.291, 11.058], [-1.206, 8.477, 11.088], [-1.843, 3.484, 11.113], [0.984, 5.691, 11.375], [-3.821, 9.117, 11.419], [-4.053, 6.329, 11.437], [-3.479, 2.154, 12.52], [-0.695, 1.757, 12.517], [-5.766, 5.244, 12.56], [-2.276, 10.313, 12.598], [2.73, 6.798, 12.668], [-5.375, 7.959, 12.751], [-0.343, 4.469, 12.825], [-3.024, 4.838, 12.819], [0.004, 7.183, 12.827], [-2.664, 7.563, 12.865], [-7.307, 4.102, 14.628], [1.587, 8.373, 14.638], [-4.603, 3.671, 14.651], [-1.906, 3.243, 14.665], [0.794, 2.895, 14.69], [-1.109, 8.774, 14.713], [-1.505, 5.991, 14.737], [1.214, 5.63, 14.751], [-4.246, 6.382, 14.753], [-3.819, 9.13, 14.762], [-3.449, 2.159, 16.603], [0.034, 7.195, 16.587], [-0.345, 4.434, 16.605], [-0.74, 1.729, 16.582], [-2.291, 10.31, 16.592], [-2.666, 7.568, 16.594], [-3.046, 4.833, 16.598], [2.741, 6.807, 16.591], [-5.381, 7.948, 16.612], [-5.772, 5.234, 16.579], [-1.139, 8.744, 18.512], [-1.516, 6.007, 18.51], [-1.881, 3.286, 18.527], [1.569, 8.348, 18.523], [-3.846, 9.13, 18.527], [-4.2, 6.399, 18.517], [-4.598, 3.692, 18.528], [1.175, 5.635, 18.521], [0.834, 2.91, 18.532], [-7.316, 4.087, 18.529], [-2.652, 7.573, 20.425], [-3.069, 4.855, 20.452], [-3.435, 2.154, 20.482], [0.012, 7.19, 20.437], [-5.367, 7.957, 20.443], [-5.75, 5.246, 20.456], [-2.247, 10.288, 20.456], [-0.375, 4.465, 20.452], [-0.74, 1.751, 20.457], [2.726, 6.793, 20.439]]}, "structure_relaxed_in_r2scan": {"lattice_angstrom": [[3.869, 7.738, 0.0], [-7.738, 3.869, 0.0], [1.019, -1.315, 35.701]], "species": ["Ir", "Ir", "Ir", "Ir", "Ir", "Ir", "Ir", "Ir", "Ir", "Ir", "Ir", "Ir", "Ir", "Ir", "Ir", "Ir", "Ir", "Ir", "Ir", "Ir", "P", "P", "P", "Al", "Al", "Al", "Al", "Ir", "Al", "Al", "P", "P", "P", "P", "P", "Al", "Al", "Al", "Al", "Al", "P", "P", "P", "P", "P", "Al", "Al", "Al", "Al", "Al", "P", "P", "P", "P", "P", "Al", "Al", "Al", "Al", "Al", "P", "P", "P", "P", "P", "Al", "Al", "Al", "Al", "Al", "P", "P", "P", "P", "P", "Al", "Al", "Al", "Al", "Al", "P", "P", "P", "P", "P", "Al", "Al", "Al", "Al", "Al", "P", "P", "P", "P", "P", "Al", "Al", "Al", "Al", "Al", "Al", "Al", "P", "P", "P", "Ir", "Ir", "Ir", "Ir", "Ir", "Ir", "Ir", "Ir", "Ir", "Ir", "Ir", "Ir", "Ir", "Ir", "Ir", "Ir", "Ir", "Ir", "Ir", "Ir", "Ir", "Ir", "Ir", "Ir", "Ir", "Ir", "Ir", "Ir", "Ir", "Ir", "Ir", "Ir", "Ir", "Ir", "Ir", "Ir", "Ir", "Ir", "Ir", "Ir", "Ir", "Ir", "Ir", "Ir", "Ir", "Ir", "Ir", "Ir", "Ir", "Ir"], "cartesian_positions_angstrom": [[-0.225, 4.235, -13.453], [2.924, 6.575, -13.454], [-0.565, 1.51, -13.437], [-3.318, 1.93, -13.42], [0.176, 6.958, -13.434], [-5.196, 7.708, -13.412], [-2.528, 7.344, -13.39], [-5.601, 4.975, -13.388], [-2.934, 4.643, -13.373], [-2.17, 10.045, -13.346], [1.357, 5.433, -11.623], [0.932, 2.678, -11.499], [1.735, 8.061, -11.483], [-1.027, 8.462, -11.461], [-1.737, 3.061, -11.442], [-1.368, 5.799, -11.438], [-3.685, 8.875, -11.418], [-4.095, 6.159, -11.364], [-4.463, 3.455, -11.272], [-7.134, 3.755, -11.182], [0.01, 4.422, -10.107], [-3.377, 1.766, -10.128], [-0.562, 1.487, -10.142], [-2.563, 7.324, -9.754], [-2.748, 4.574, -9.751], [2.601, 6.473, -9.668], [-5.61, 5.164, -9.615], [-5.456, 7.818, -9.526], [-2.087, 10.012, -9.441], [-1.947, 1.821, -8.245], [-1.937, 7.981, -7.628], [-5.79, 3.897, -7.622], [-2.007, 4.004, -7.509], [1.996, 7.413, -7.46], [-5.7, 7.72, -7.37], [-0.034, 7.701, -6.23], [-3.929, 3.874, -6.15], [-3.73, 7.757, -6.136], [0.062, -0.016, -6.165], [-0.001, 3.9, -6.165], [0.0, 9.673, -4.788], [-3.869, 5.804, -4.788], [-3.869, 9.673, -4.788], [0.0, 1.935, -4.788], [0.0, 5.804, -4.788], [1.935, 5.804, -3.42], [-1.935, 1.935, -3.42], [-1.935, 5.804, -3.42], [-1.935, 9.673, -3.42], [-5.804, 5.804, -3.42], [1.935, 7.738, -2.052], [-1.935, 3.869, -2.052], [-1.935, 7.738, -2.052], [-5.804, 3.869, -2.052], [1.935, 3.869, -2.052], [-3.869, 7.738, -0.684], [0.0, 0.0, -0.684], [0.0, 3.869, -0.684], [0.0, 7.738, -0.684], [-3.869, 3.869, -0.684], [-3.869, 9.673, 0.684], [0.0, 1.935, 0.684], [0.0, 5.804, 0.684], [-3.869, 1.935, 0.684], [-3.869, 5.804, 0.684], [-1.935, 5.804, 2.052], [-1.935, 9.673, 2.052], [-5.804, 5.804, 2.052], [1.935, 5.804, 2.052], [-1.935, 1.935, 2.052], [-1.935, 7.738, 3.42], [-5.804, 3.869, 3.42], [1.935, 3.869, 3.42], [1.935, 7.738, 3.42], [-1.935, 3.869, 3.42], [0.0, 3.869, 4.788], [0.0, 7.738, 4.788], [-3.869, 3.869, 4.788], [-3.869, 7.738, 4.788], [0.0, 0.0, 4.788], [-0.0, 5.812, 6.156], [-3.854, 1.941, 6.146], [-3.823, 5.809, 6.182], [-3.916, 9.667, 6.2], [-0.014, 1.922, 6.123], [-5.813, 5.731, 7.465], [-1.926, 9.724, 7.498], [-1.92, 1.947, 7.556], [-1.871, 5.758, 7.594], [1.859, 5.847, 7.612], [1.65, 3.764, 8.798], [-1.729, 7.803, 8.845], [-2.105, 3.847, 8.887], [2.171, 7.792, 8.924], [-5.83, 3.871, 8.956], [-3.922, 7.704, 9.539], [-7.405, 4.05, 10.761], [-4.542, 3.71, 10.903], [0.889, 3.065, 10.997], [1.533, 8.312, 11.051], [-1.194, 8.487, 11.082], [-1.829, 3.492, 11.102], [0.954, 5.703, 11.344], [-3.815, 9.141, 11.43], [-4.066, 6.314, 11.448], [-3.471, 2.159, 12.538], [-0.691, 1.756, 12.52], [-5.754, 5.233, 12.597], [-2.276, 10.32, 12.612], [2.713, 6.797, 12.664], [-5.376, 7.96, 12.746], [-0.333, 4.468, 12.826], [-3.016, 4.835, 12.816], [-0.0, 7.183, 12.832], [-2.666, 7.567, 12.845], [-7.305, 4.104, 14.651], [1.599, 8.366, 14.662], [-4.612, 3.666, 14.667], [-1.904, 3.272, 14.68], [0.805, 2.906, 14.697], [-1.11, 8.754, 14.715], [-1.506, 6.007, 14.736], [1.215, 5.631, 14.736], [-4.239, 6.383, 14.737], [-3.819, 9.133, 14.743], [-3.449, 2.161, 16.572], [0.046, 7.194, 16.562], [-0.342, 4.436, 16.579], [-0.729, 1.73, 16.559], [-2.291, 10.307, 16.574], [-2.671, 7.577, 16.563], [-3.048, 4.836, 16.564], [2.745, 6.805, 16.567], [-5.377, 7.95, 16.574], [-5.765, 5.229, 16.557], [-1.131, 8.728, 18.482], [-1.518, 6.01, 18.484], [-1.875, 3.288, 18.49], [1.576, 8.349, 18.494], [-3.846, 9.117, 18.503], [-4.201, 6.393, 18.491], [-4.596, 3.689, 18.501], [1.187, 5.639, 18.49], [0.841, 2.917, 18.507], [-7.315, 4.086, 18.502], [-2.645, 7.572, 20.411], [-3.061, 4.848, 20.427], [-3.431, 2.152, 20.434], [0.028, 7.191, 20.414], [-5.367, 7.952, 20.422], [-5.749, 5.243, 20.431], [-2.252, 10.282, 20.422], [-0.367, 4.464, 20.424], [-0.732, 1.743, 20.428], [2.735, 6.793, 20.422]]}}], "notes_on_the_results": {"notes": ["in cell 1 the two interfaces together are rich in the semiconductor's anions, as the search could choose among a face's endings and add atoms; a real contact with fewer to draw on could have another barrier", "the search could add or remove atoms at the chemical potentials given, as if from a reservoir, and the interface energy includes what that gained; had the two crystals been their only source, with pure elements left over, the same cells would give 0.96 J/m², or less if those elements reacted in turn"]}, "run_times": ["structure search with the learned potential PET-MAD, 6 runs (124 to 155 atoms): 707 to 1,015 s each on 16 vCPUs (AMD EPYC).", "r²SCAN relaxation in our DFT code, 2 runs (124 to 155 atoms): 157 to 221 s each on 16 vCPUs (AMD EPYC).", "r²SCAN single point in our DFT code (124 atoms): 544 s on 16 vCPUs (AMD EPYC).", "r²SCAN single point in our DFT code (155 atoms): 309 s on 16 vCPUs (AMD EPYC)."]}